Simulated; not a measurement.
{"formula": "CsAgFeCl6", "space_group": "C2", "property": "band gap", "method": {"name": "HSE06, without phonons or spin–orbit coupling", "program": "dft", "known_error": "In our tests on 44 magnetic insulators of 3d metals, HSE06 missed the measured gap, mostly an edge of absorption, by 0.7 eV on average, and was usually too wide."}, "notes": ["Whether the gap is direct is judged in the zone of the magnetic cell, which is twice as large as the crystal's primitive cell and folds its bands.", "The remaining notes are on the crystal's structure and ground state.", "r²SCAN+U+rVV10 can choose the wrong magnetic order, or give one to a crystal that really has none."], "caution": "The crystal's structure or ground state is in some doubt; see the notes after the results.", "structure": {"cell": {"a": 6.796, "b": 10.778, "c": 7.639, "beta": 93.61}, "sites": [["Cs", "2a", 0, 0, 0], ["Ag", "2b", 0, 0.3072, 0.5], ["Fe", "2b", 0, 0.6513, 0.5], ["Cl", "4c", 0.121, 0.4788, 0.6887], ["Cl", "4c", 0.1518, 0.7848, 0.7018], ["Cl", "4c", 0.2012, 0.1473, 0.661]], "relaxed_in": "r²SCAN+U+rVV10 (U = 2.5 eV on Fe)", "starting_structure": "a calculated one from the Alexandria database"}, "values": {"band_gap_eV": 1.56, "gap_type": "indirect", "least_direct_gap_eV": 1.62, "sizes_of_the_largest_moments_within_atomic_spheres_μB": {"Fe": 4.08, "Ag": 0.42, "Cl": 0.21}}, "ground_state": {"method": "r²SCAN+U+rVV10", "program": "dft", "energy_above_hull_meV_per_atom": 79, "band_gap_eV": 0.62, "magnetic_order": "antiferromagnetic", "kind_of_order_is_decided_in_this_method": false}, "notes_on_the_results": {"notes": ["The remaining notes are on the crystal's structure and ground state.", "The magnetic order is undecided, since the lowest states are too close to rank with confidence.", "The gap depends on the order: in r²SCAN+U+rVV10 and on the same k-points, another state, with a net moment of 6.0 μB per formula unit, has a gap that is 0.09 eV narrower.", "In its magnetic order, a distortion strains the crystal by up to 0.3% and shifts atoms by up to 0.02 Å, which is averaged out in the structure that is given."]}, "run_times": {"this_property": ["HSE06 single point with band energies (18 atoms, 18 k-points, bands at 7 k-points, spin-polarised): 2.9 min on 32 vCPUs (Intel Xeon)."]}}